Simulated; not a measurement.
{"fragment": "(CH3)3CNH2", "formula": "C4H11N", "face": "Al₃Ta(110)", "about": "Part of a network of reactions for the thermal atomic layer deposition of Al3Ta on itself. The slab was cut from the crystal at rev-vdW-DF2's lattice (a = 3.846, c = 8.550 Å), and is 8.1 Å thick, with its lowest 57% of atoms held and Al outermost. In rev-vdW-DF2 it had the lowest surface energy of 23 endings of 9 low-index faces that aren't polar, each in its smallest cell, at chemical potentials midway between those of the film's equilibria with its two neighbouring solids. In rev-vdW-DF2's tests of this slab with Cl, CO and an adatom, a finer k-mesh than the energies' moved an energy of adsorption by up to 0.01 eV (0.7%), a wider cell (where the site was the same) by 0.01 eV (0.6%), and more held layers by 0.04 eV (2.3%), where the percentages are of those energies' mean size.", "method": "Plane-wave PAW DFT. rev-vdW-DF2 made the structures and vibrations, from starts that learned potentials proposed, and r²SCAN+rVV10, optB88-vdW and RPBE are single points on those structures. optB88-vdW is close kin to rev-vdW-DF2, so their agreement shows little, and RPBE has no dispersion, so it binds large fragments too weakly. A star marks what is adsorbed. Each fragment is alone in its cell on a clean face, where a film that grows is crowded and rough. Energies are electronic, with no zero-point energy unless they say so. The slab is Al66Ta18, with its lowest 48 atoms held, in a cell of 1.40 nm² by 27.5 Å, with a dipole correction. Its k-mesh is 2×2 shifted for structures and 3×3 for energies, which are extrapolated from a Gaussian smearing of 0.2 eV. Each energy had a search for lower electronic states. rev-vdW-DF2's also tested for a magnet, and the other methods have spin only where it found one. Free molecules and solids were relaxed in rev-vdW-DF2 too, in cells and meshes of their own, and each method has one cutoff for them and the slab. Atoms count as bonded within 1.22 times the sum of their covalent radii plus 0.1 Å, and hollows of different stacking aren't told apart. Wavenumbers are with the slab held still, so by the reduced mass the stretch of a bond to one of its atoms is too low, by up to about half where that atom is much the lighter.", "search": "The learned potential PET-MAD relaxed 112 starts, which were made by docking it at random sites. It then tried 96 changes to the lowest. Another learned potential relaxed 144 more starts. DFT relaxed 5 of the proposed structures.", "known_errors": ["Against 9 binding energies of H, O and small molecules on Ru, Rh and Ir, derived from measurements, the mean absolute error was 0.33 eV (29% of the mean size) in rev-vdW-DF2, 0.49 (43%) in r²SCAN+rVV10, 0.33 (29%) in optB88-vdW and 0.29 (25%) in RPBE. In rev-vdW-DF2, all of them were too strong. RPBE's error is mostly that of NH₃ and two alkanes, which it binds too weakly or not at all. In rev-vdW-DF2, 7 differences between them of over 0.2 eV (0.61 on average) were 25% off, and 100% had the right sign. So rev-vdW-DF2 missed our pass mark (0.2 eV and 25%, with differences under 50% off and 85% right in sign). Trends between faces are barely tested. No measured case had a halogen, a precursor or a large ligand, or was on Mo or a compound.", "A random 75 early fragments were searched again, about three times as hard and from another seed. In rev-vdW-DF2 that found a state over 0.1 eV lower (3% of a mean formation energy) in 6 of them, by at most 0.8 eV. The larger ones among them had had about 50 to 65 starts on PET-MAD, where later ones have 112."], "adsorption_energy_eV": {"reaction": "(CH3)3CNH2(g) → (CH3)3CNH2*", "rev-vdW-DF2": -1.17, "r²SCAN+rVV10": -1.26, "optB88-vdW": -1.23, "RPBE": -0.44, "range": "0.82 eV, 80% of their mean size (0.09 eV without RPBE)", "signs": "agree"}, "formation_energy_eV": {"reaction": "4 CH4(g) + NH3(g) → (CH3)3CNH2* + 4 H2(g)", "rev-vdW-DF2": 1.43, "r²SCAN+rVV10": 1.67, "optB88-vdW": 1.37, "RPBE": 2.89, "range": "1.52 eV, 83% of their mean size (0.30 eV without RPBE)", "signs": "agree"}, "desorption": {"about": "Whole, by detailed balance with an ideal gas, assuming that every collision sticks with no barrier, on 15 sites a nm². It may react sooner. The adsorbate's atoms vibrate harmonically on a rigid slab, with imaginary modes and those under 50 cm⁻¹ raised to that, which understates the entropy of what is loosely bound.", "°C": [200, 300, 400], "rev-vdW-DF2_zero_point_change_on_adsorbing_eV": 0.06, "free_energy_of_adsorption_at_10_Pa_eV": {"rev-vdW-DF2": [0.16, 0.42, 0.68], "r²SCAN+rVV10": [0.07, 0.34, 0.6], "optB88-vdW": [0.1, 0.37, 0.62]}, "log10_rate_constant_per_s": {"rev-vdW-DF2": [5.7, 7.7, 9.0], "r²SCAN+rVV10": [4.8, 6.9, 8.4], "optB88-vdW": [5.1, 7.1, 8.6], "range": [0.9, 0.8, 0.6]}, "unbound_at_this_structure_or_too_weakly_bound_for_a_rate_in": ["RPBE"]}, "in_rev-vdW-DF2": {"bonded": "N to 1 Al", "bonds_to_the_slab_Å": {"N14–Al(s)": [2.1]}, "own_bonds_Å": {"C1–C5": 1.53, "C5–C6": 1.53, "C5–C10": 1.53, "C5–N14": 1.51}, "bader_charge_e": -0.1, "bader_charges_e": {"C1": 0.02, "C5": 0.31, "C6": 0.01, "C10": 0.01, "N14": -1.16}, "work_function_eV": {"clean": 4.01, "with_it": 3.2}, "largest_move_of_a_slab_atom_Å": 0.14, "wavenumbers_cm-1": "42 48 55 120 120 190 233 284 287 325 357 402 428 507 612 725 870 909 915 936 988 1002 1093 1100 1187 1248 1297 1354 1357 1383 1423 1424 1430 1445 1457 1460 1560 2924 2929 2936 2988 2994 3000 3009 3012 3017 3263 3329", "poses_and_their_eV_above_it_on_the_structures_mesh": [["N to 1 Al", 0.0], ["N to 1 Al", 0.07]], "structure_Å": "C1 0.00 0.00 4.65; H2 0.94 -0.57 4.66; H3 0.01 0.68 5.51; H4 -0.84 -0.70 4.78; C5 -0.15 0.79 3.35; C6 -1.46 1.57 3.33; H7 -2.33 0.89 3.42; H8 -1.58 2.14 2.40; H9 -1.49 2.27 4.17; C10 1.04 1.74 3.16; H11 2.00 1.19 3.13; H12 0.95 2.31 2.22; H13 1.08 2.46 3.99; N14 -0.16 -0.18 2.19; H15 -0.96 -0.82 2.30; H16 0.67 -0.79 2.25; Al(s) -0.15 0.30 0.14"}, "run_times": ["a search for a fragment's poses with the learned potential PET-MAD (100 atoms): 747 s on 16 vCPUs (Intel Xeon).", "relaxations with a learned potential, and not DFT (100 atoms): 19 s on one shared H100.", "rev-vdW-DF2 relaxation of a slab, 6 runs (84 to 100 atoms): 35 to 288 s each on 16 vCPUs (AMD EPYC).", "rev-vdW-DF2 single point on a slab, with a search for lower electronic states, 3 runs (84 to 100 atoms): 17 to 436 s each on 16 vCPUs (AMD EPYC, Intel Xeon).", "r²SCAN+rVV10 single point on a slab, with a search for lower electronic states, 2 runs (84 to 100 atoms): 101 to 128 s each on 16 vCPUs (AMD EPYC).", "optB88-vdW single point on a slab, with a search for lower electronic states, 2 runs (84 to 100 atoms): 38 to 151 s each on 16 vCPUs (AMD EPYC, Intel Xeon).", "RPBE single point on a slab, with a search for lower electronic states, 2 runs (84 to 100 atoms): 35 to 43 s each on 16 vCPUs (AMD EPYC).", "rev-vdW-DF2 force constants of an adsorbate by finite differences in the DFT code, 3 runs (100 atoms): 433 to 2,610 s each on 16 vCPUs (AMD EPYC, Intel Xeon)."]}